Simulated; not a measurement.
{"formula": "RbSnGeTe3", "space_group": "Cmcm", "property": "electric field gradients and quadrupole couplings", "method": {"name": "r²SCAN+rVV10", "program": "dft", "known_error": "In our tests on 74 crystals, 83 quadrupole couplings of various elements lay typically 10% from the measured ones, and within 25% four times in five, though small ones can be far off."}, "notes": ["The gradients are for atoms at rest. Vzz is the tensor's principal value of largest size. A coupling is the size of eQVzz/h, for the isotope's tabulated quadrupole moment Q (Stone, IAEA, INDC(NDS)-0833, 2021). A site's number counts its element's sites in the structure's order.", "Spin–orbit coupling is left out, which can move the gradients at and beside Sn and Te. In our tests it moved some heavy elements' by next to nothing, and Bi's in Bi₂Se₃ by over half."], "caution": "Some of these results are doubtful; see the notes after them.", "structure": {"cell": {"a": 4.918, "b": 14.697, "c": 11.864}, "sites": [["Rb", "4c", 0, 0.2533, 0.25], ["Sn", "4a", 0, 0, 0], ["Ge", "4c", 0, 0.5267, 0.25], ["Te", "4c", 0, 0.9412, 0.25], ["Te", "8f", 0, 0.3672, 0.5693]], "relaxed_in": "r²SCAN+rVV10", "starting_structure": "a calculated one from the Open Quantum Materials Database"}, "values": {"sites": {"Rb": {"Vzz_1e21_V_per_m2": -1.64, "asymmetry": 0.59, "Vzz_axis": "along a", "isotope": "87Rb", "quadrupole_coupling_size_MHz": 5.29, "highest_NQR_line_MHz": 2.8}, "Sn": {"Vzz_1e21_V_per_m2": -4.7, "asymmetry": 0.2}, "Ge": {"Vzz_1e21_V_per_m2": 4.89, "asymmetry": 0.17, "isotope": "73Ge", "quadrupole_coupling_size_MHz": 23.2, "highest_NQR_line_MHz": 3.85}, "Te1": {"Vzz_1e21_V_per_m2": 39.4, "asymmetry": 0.57}, "Te2": {"Vzz_1e21_V_per_m2": 36.9, "asymmetry": 0.44}}}, "ground_state": {"method": "r²SCAN+rVV10", "program": "dft", "energy_above_hull_meV_per_atom": 42, "magnetic_order": "none"}, "notes_on_the_results": {"notes": ["At Sn, Ge, Te1 and Te2, a coarser mesh of k-points may change the gradient by up to a quarter, or by 0.04 × 10²¹ V/m² where it is small."]}, "run_times": {"this_property": ["r²SCAN+rVV10 single point with electric field gradients, 2 runs (12 atoms): 13 s (240 k-points) and 36 s (432 k-points) on 16 vCPUs (Intel Xeon)."]}}